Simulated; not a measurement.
{"formula": "La6Co3Ag", "space_group": "P2_1/m", "property": "magnetic ground state among collinear orders", "method": {"name": "r²SCAN", "program": "dft", "known_error": "On metals of V to Ni other than oxides and halides in our tests, it told rightly whether a magnet has a net moment or is an antiferromagnet in 82 of 96, made strong magnets' net moments 14% too large on average, and gave moments to 13 of 22 that have no magnetic order. Its competing phases and elements may have used any of our builds. Put on one zero, their energies agreed within 0.13 meV per atom in nine of ten, but about one magnetic run in fifty ended in another state."}, "notes": ["r²SCAN puts the magnetic metals Cr, Fe and Co too low in energy beside many of their compounds, so one that has been made can seem unstable, most of all where that element is among its competing phases."], "values": {"magnetic_order": "none", "kind_of_order_is_decided_in_this_method": true, "net_moment_μB_per_formula_unit": 0.0}, "structure": {"cell": {"a": 12.019, "b": 4.02, "c": 12.519, "beta": 112.19}, "sites": [["La", "2e", 0.0434, 0.25, 0.3716], ["La", "2e", 0.2532, 0.25, 0.7992], ["La", "2e", 0.4214, 0.25, 0.5767], ["La", "2e", 0.4322, 0.25, 0.0999], ["La", "2e", 0.7392, 0.25, 0.7356], ["La", "2e", 0.914, 0.25, 0.0638], ["Co", "2e", 0.0001, 0.25, 0.7862], ["Co", "2e", 0.4086, 0.25, 0.3371], ["Co", "2e", 0.6686, 0.25, 0.0452], ["Ag", "2e", 0.7935, 0.25, 0.4253]], "relaxed_in": "r²SCAN", "starting_structure": "a calculated one from the Alexandria database"}, "ground_state": {"method": "r²SCAN", "program": "dft", "energy_above_hull_meV_per_atom": 98}, "notes_on_the_results": {"notes": ["No lower state came from starting with parallel spins."]}}